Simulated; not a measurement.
{"formula": "La2Ti2SiO9", "space_group": "C2/m", "property": "point defect", "of": {"defect": "Si on Ti's site", "site": ["Ti", "4g", 0, 0.2412, 0]}, "method": {"name": "r²SCAN supercell at one k-point, searched from several starting structures in PBEsol, corrected for its size, and set against HSE06's band edges", "program": "VASP 6.6.1, with our DFT code for the band edges and the permittivity, and pydefect 0.10.1 for the correction"}, "notes": ["O₂ is taken as no richer than at 1000 K and 1 bar, and all else is at 0 K.", "An electron that might trap itself beside it wasn't sought. Only the nearest neighbours are listed, so longer bonds may be left out. In such a compound of Ti, HSE06's gap may be too wide as well as too narrow, and the levels' depths err with it. The edges' error also passes into the formation energies of charged states, and of those with a shallow or localised carrier.", "The remaining notes are on the crystal's structure and ground state.", "In a wide-gap oxide of Ti, V, Nb, Ta, Mo or W, the gap in r²SCAN is typically 0 to 15% below the measured edge of absorption, by our tests."], "caution": "Some of these results are doubtful; see the notes after them.", "structure": {"cell": {"a": 17.025, "b": 5.744, "c": 7.66, "beta": 111.09}, "sites": [["La", "4i", 0.1057, 0, 0.6947], ["La", "4i", 0.2114, 0, 0.3042], ["Ti", "4g", 0, 0.2412, 0], ["Ti", "4i", 0.4187, 0, 0.5523], ["Si", "4i", 0.3382, 0, 0.0208], ["O", "4h", 0, 0.2783, 0.5], ["O", "4i", 0.0242, 0, 0.1779], ["O", "4i", 0.2451, 0, 0.8695], ["O", "4i", 0.3463, 0, 0.2368], ["O", "4i", 0.4726, 0, 0.814], ["O", "8j", 0.1169, 0.2576, 0.0126], ["O", "8j", 0.1605, 0.2604, 0.4819]], "relaxed_in": "r²SCAN", "starting_structure": "a measured one from the Crystallography Open Database"}, "values": {"host_band_gap_eV": 4.25, "stable_charges": [0], "transition_levels": [], "formation_energy_with_fermi_level_at_valence_band_top_eV": {"0": 0.41}, "formation_energy_with_fermi_level_in_mid_gap_eV": 0.41, "growth_for_these_energies": {"favours_the_defect": "most", "chemical_potentials_from_elements_at_0_K_eV": {"Si": -6.86, "Ti": -7.8}, "in_equilibrium_with": ["solid La₂Si₂O₇ from the Materials Project", "solid SiO₂ from the Materials Project"]}, "opposite_growth": {"chemical_potentials_from_elements_at_0_K_eV": {"Si": -1.2, "Ti": -1.94}, "in_equilibrium_with": ["solid La₂Ti₄O₁₁ (structure by analogy)", "solid La₂Ti₂O₇ from the Materials Project"], "adds_to_formation_energy_eV": 0.2}}, "ground_state": {"method": "r²SCAN", "program": "our DFT code", "energy_above_hull_meV_per_atom": 0, "magnetic_order": "none"}, "notes_on_the_results": {"notes": ["Charges from +4 to −2 were calculated, in a supercell of 84 atoms whose images lie 9.6 Å apart. There, at one mean-value k-point, away from Γ, VASP relaxed 22 defect structures with PBEsol, and then, with r²SCAN, the best at each charge that the defect held. A relaxation stops, often at its first step in the second functional, once it is predicted to gain under 4 meV more in the first or 8 meV in the second, and that gain is counted. One that runs out of steps may have up to 50 meV left. The size correction (after Kumagai and Oba) uses a static permittivity of 26 to 40 by axis. Of two sites it is on the one that is lowest at a charge of 0, by 0.56 eV in PBEsol. Its other charges were started only there, and on another site its levels may differ.", "Aligned by the mean electrostatic potential, HSE06's valence-band top lies 0.67 eV below r²SCAN's, and its conduction-band bottom 0.51 eV above r²SCAN's, whose gap is 3.07 eV with the supercell's settings. Unless it is said below, a deep level stays put while those edges move, so its depth changes by that edge's shift.", "At a charge of 0, it has 6 O at 1.78 to 1.81 Å, where Ti had 6 O at 1.88 to 1.99 Å. At a charge of +1 the defect has the localised hole. It is shared by two O, which close from 2.44 to 2.18 Å and hold 42% of its orbital each.", "The following capture's numbers are only for information, and aren't settled, since the energy of one of its two charges isn't. At a charge of +1 the defect can capture an electron from the conduction-band bottom, which frees 3.41 eV. The atoms then move, by 2.6 amu^½ Å in mass-weighted distance, and give 1.54 eV to phonons, so the emission peaks at 1.87 eV. Of that relaxation, 0.33 eV is the correction for the cell's size, mostly for the ions' polarisation beyond it. The motion and its forces are only those within the cell. By the forces that set off that motion, the phonons' mean energy is 69 meV, and so the Huang–Rhys factor is 22. That makes the band 0.77 eV wide at half its height in the cold, and 0.82 eV at 300 K. The two states' parabolas cross 0.57 eV up, which is the classical barrier to capture without light. Any error in HSE06's gap passes into these energies.", "Not every starting structure settled in the search for a distortion that traps a hole at a charge of 0, so a lower state at a charge of +1 may have been missed.", "A hole traps itself beside it by 0.84 eV, and in the perfect crystal by 0.75 eV, so the defect hardly binds it, and the energy and levels at a charge of +1 aren't counted.", "These numbers aren't settled, and are only for information. With the Fermi level at the valence-band top, the formation energy came out at −0.43 eV at a charge of +2 and −0.43 eV at +1. A localised carrier's energy is from an orbital of the distorted cell without it, and moves with its band edge from r²SCAN to HSE06. Counted from the valence-band top, the runs put the level (+1/0) at 0.84 eV."], "on_the_method": {"known_error": "This sort of defect wasn't checked systematically, but donors' levels deeper than 0.1 eV were 0.4 eV from measured ones on average, and anion vacancies' 0.6 eV; formation energies were 0.5 eV off for Schottky and Frenkel pairs, nearly all in halides, and a like calculation of neutral oxygen vacancies was 0.8 eV off."}}, "run_times": {"this_property": ["Our DFT code, r²SCAN single point (28 atoms, 36 k-points): 7 s on 16 vCPUs (AMD EPYC).", "Our DFT code, HSE06 single point with band energies (28 atoms, 16 k-points, bands at 2 k-points): 2.2 min on 16 vCPUs (AMD EPYC).", "Our DFT code, r²SCAN single point with band energies (28 atoms, 60 k-points, bands at 4 k-points): 20 s on 4 vCPUs (AMD EPYC 9R45).", "Our DFT code, r²SCAN DFPT Γ-point phonons, permittivity and Born charges with their ground state (28 atoms, 36 k-points, further k-points of its own for the field's response): 93 s on 16 vCPUs (AMD EPYC).", "pydefect, finite-size charge corrections, 26 runs: 2 to 5 s each on 4 vCPUs, summing to 64 s.", "Its runs, timed or not, include those on the perfect crystal, and any on an element, but not those behind its hull of competing phases."]}}